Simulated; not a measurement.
{"formula": "Ca2SnBiN", "space_group": "P4/mmm", "property": "plasma frequency and Fermi velocity", "method": {"name": "r²SCAN", "program": "The DFT code and BoltzTraP2 26.3.1", "known_error": "In our tests on 28 metals, its plasma frequencies missed the measured ones by 13% in the median and were mostly too high, most of all in the magnets Fe and FeSn, at 1.7 and 2.6 times the measured."}, "notes": ["BoltzTraP2 interpolated the bands from 1100 irreducible k-points. The sums over the Fermi surface are at 300 K, without spin–orbit coupling. The plasma frequency is Drude's, unscreened. All electrons are taken to have one mean free path λ, which isn't calculated. Correlations that make electrons heavier are left out."], "values": {"plasma_frequency_eV": 3.81, "rms_fermi_velocity_1e5_m_per_s": 7.98, "resistivity_times_mean_free_path_1e-16_ohm_m2": 27.9, "lowest_plasma_frequency_eV": 3.73, "highest_plasma_frequency_eV": 3.97, "resistivity_times_mean_free_path_along_best_axis_1e-16_ohm_m2": 27.5, "resistivity_times_mean_free_path_along_worst_axis_1e-16_ohm_m2": 28.2}, "structure": {"cell": {"a": 4.953, "c": 4.694}, "sites": [["Ca", "2e", 0, 0.5, 0.5], ["Sn", "1a", 0, 0, 0], ["Bi", "1c", 0.5, 0.5, 0], ["N", "1b", 0, 0, 0.5]], "relaxed_in": "r²SCAN", "starting_structure": "a calculated one from the Alexandria database"}, "ground_state": {"method": "r²SCAN", "program": "dft", "energy_above_hull_meV_per_atom": 118, "magnetic_order": "none"}, "notes_on_the_results": {"notes": ["The plasma frequency is 3.73 eV in the ab plane and 3.97 along c, with a root mean square of 3.81. On their own k-mesh, these sums have 0.20 states per eV and atom at the Fermi level.", "The resistivity times λ is 28.2 × 10⁻¹⁶ Ω m² in the ab plane and 27.5 along c, with a harmonic mean of 27.9."]}, "run_times": {"this_property": ["r²SCAN single point with band energies, 5 runs (5 atoms, 384 k-points): from 9 s (bands at 75 k-points) to 22 s (bands at 320 k-points) on 4 vCPUs (Intel Xeon), summing to 75 s.", "r²SCAN single point with band energies, 2 runs (5 atoms, 384 k-points): 8 s (bands at 420 k-points) and 12 s (bands at 1,100 k-points) on 16 vCPUs (Intel Xeon).", "BoltzTraP2, band interpolation and Boltzmann transport, 4 runs (5 atoms, 3 bands): from 8 s (420 irreducible k-points) to 18 s (1,100 irreducible k-points) on 4 vCPUs (AMD EPYC), summing to 45 s.", "Together these used 13 vCPU-minutes."]}}